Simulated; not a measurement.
{"formula": "Tl3AsS4", "space_group": "Pnma", "property": "the gap's shift by zero-point motion and by warming, and its slope", "method": {"name": "the gap with temperature, starting from the crystal as relaxed in r²SCAN", "program": "ABINIT 10.8.3; the learned potential PET-OMAD; our DFT code; the learned potential PET-MAD", "settings": {"functional": "PBEsol"}, "run_in": "PBEsol", "by_quantity": ["band gap: r²SCAN's gap plus its shift to 300 K, by PBEsol's harmonic phonons, and in part a learned potential's expansion of a structure that it relaxed and DFT didn't", "slope of the gap with temperature, zero-point shift of the gap: PBEsol's harmonic phonons, and in part a learned potential's expansion of a structure that it relaxed and DFT didn't"], "in_general": "Second-order perturbation theory (Allen, Heine and Cardona, non-adiabatic) shifts the ground state's band edges by PBEsol's or r²SCAN's harmonic phonons, corrected for long polar waves. Thermal expansion comes from a learned potential, which relaxes the crystal itself, and its effect from the ground state's method. Anharmonicity, spin–orbit coupling and excitons are omitted. PBE's zero-point shifts mostly lie within 25% of measured ones (Miglio and others, 2020), and slopes are usually too gentle. A run that names no functional takes r²SCAN where the tool allows that for the crystal, and otherwise PBEsol. In our tests on 15 crystals, r²SCAN's zero-point shifts were 40% over measured ones at the median. PBEsol's shifts are ABINIT's or Quantum ESPRESSO 7.5's, with our own pseudopotentials. r²SCAN's are VASP's, from displaced supercells. Our scripts join the sums and work out α, the expansion, supercells' force constants and, outside ABINIT, the longest waves."}, "caution": "Some of these results are doubtful; see the notes after them.", "structure": {"cell": {"a": 9.052, "b": 10.965, "c": 9.199}, "sites": [["Tl", "4c", 0.1054, 0.25, 0.1087], ["Tl", "8d", 0.067, 0.5518, 0.3042], ["As", "4c", 0.2193, 0.25, 0.5266], ["S", "4c", 0.1932, 0.25, 0.7639], ["S", "4c", 0.4992, 0.25, 0.0671], ["S", "8d", 0.1574, 0.5881, 0.9651]], "relaxed_in": "r²SCAN", "starting_structure": "a measured one from the Crystallography Open Database"}, "values": {"zero-point_shift_of_the_gap_in_meV": -161, "shift_of_the_gap_at_300_K_from_the_static_crystal's_in_meV": -295, "change_of_the_gap_with_temperature_near_300_K_in_meV/K": -0.72, "change_of_the_gap_with_temperature_near_300_K_at_a_fixed_lattice_in_meV/K": -1.185, "zero-point_shift_of_the_gap_at_a_fixed_lattice_in_meV": -179, "shift_of_the_gap_at_300_K_at_a_fixed_lattice_in_meV": -446, "band_gap_at_300_K_in_eV": 1.62, "Fröhlich_coupling_α_of_the_more_strongly_coupled_carrier": 3.2, "electronic_permittivity_in_PBEsol": 7.2, "static_permittivity_in_PBEsol": 18.8, "mean_energy_of_the_polar_phonons_in_PBEsol_in_meV": 16}, "notes_on_the_results": {"notes": ["The gap with temperature, by the non-adiabatic theory of Allen, Heine and Cardona in ABINIT, with PBEsol's electrons and harmonic phonons in the ground state's own cell. Relaxed again in PBEsol, the atoms move by up to 0.08 Å. Between the ground state's band edges PBEsol has a gap of 1.48 eV.", "At a fixed lattice, zero-point motion moves the valence edge (at the zone-boundary point k = (0, 0, 0.5)) by +63 meV and the conduction edge (at a point near k = (0.17, 0, 0)) by −117, and so the gap by −179. At 300 K these are +168, −278 and −446 meV.", "For comparison, the long-range field of polar phonons alone would bind a hole by 43 meV (α = 2.6, with ⟨√m⟩² = 1 electron masses), and an electron by 51 meV (α = 3.2, with ⟨√m⟩² = 1.4 electron masses). That is Fröhlich's αħω, with ε∞ = 7.2, ε₀ = 18.8 and a mean polar phonon of 16 meV.", "The phonons' mean energy is 17 meV. The atoms' root mean square displacements along one axis at 0 and 300 K are, in pm: S 6.7 and 19.5; As 4.8 and 16.2; Tl 5.2 and 22.0.", "The thermal expansion is by the quasi-harmonic approximation to first order, in the learned potential PET-OMAD, on a structure that the potential relaxed and DFT didn't. Put on the ground state's own cell, it changes the volume by +0.48% at 0 K and +3.68% at 300 K, by which temperature it has changed a by +1.12%, b by +1.70% and c by +0.81%. In r²SCAN that moves the gap by +19 and +151 meV, with a slope of +0.466 meV/K near 300 K. A second learned potential, PET-MAD, gives its own expansion, likewise of a structure that it relaxed, by which the gap in r²SCAN moves by +14 and +98 meV, with a slope of +0.303 meV/K. Such potentials' expansions are typically 10 to 20% off measurement, and they often err on which axis expands more.", "In all, the gap lies −161 meV from the static crystal's at 0 K, and −295 meV at 300 K. Near 300 K it changes by −0.720 meV/K: −1.185 by vibrations and +0.466 by expansion. With r²SCAN's static gap of 1.92 eV, that leaves 1.62 eV at 300 K.", "The phonons were calculated on one mesh, 2×2×2, and interpolated to 12×8×8, with ABINIT's correction for longer polar waves. Halving the finer mesh moves the shifts at 0 and 300 K by 13 and 9 meV, and the slope by 0.09 meV/K. The sum's broadening, of 20 meV, makes the polar phonons' part of the slope a tenth or two too steep. A few long sound waves come out imaginary or next to zero from the interpolation, and are left out. S and Tl move so far that anharmonicity, which is left out, probably matters at 300 K. Spin–orbit coupling is left out, which with Tl can change an edge and its shift."], "on_the_method": {"caveats": ["A few long sound waves come out imaginary or next to zero from the interpolation, and are left out. S and Tl move so far that anharmonicity, which is left out, probably matters at 300 K.", "A second learned potential, PET-MAD, gives its own expansion, likewise of a structure that it relaxed, by which the gap in r²SCAN moves by +14 and +98 meV, with a slope of +0.303 meV/K. Such potentials' expansions are typically 10 to 20% off measurement, and they often err on which axis expands more."]}}, "run_times": {"this_calculation": ["The learned potential PET-OMAD, relaxation, and quasi-harmonic phonons in supercells (32-atom unit cell): 2.8 min on 16 vCPUs (AMD EPYC).", "Our DFT code, r²SCAN single point, 7 runs (32 atoms, 54 k-points): 11 to 29 s each on 16 vCPUs (AMD EPYC), summing to 1.9 min.", "Our DFT code, r²SCAN single point with band energies, 8 runs (32 atoms): from 8 s (3×3×3 k-mesh, bands at 1 k-point) to 34 s (18 k-points, bands at 24 k-points) on 16 vCPUs (AMD EPYC), summing to 2.8 min.", "The learned potential PET-MAD, relaxation, and quasi-harmonic phonons in supercells (32-atom unit cell): 3.1 min on 16 vCPUs (AMD EPYC)."]}}